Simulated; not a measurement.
{"formula": "NbV4Ni4P4", "space_group": "I4/m", "property": "plasma frequency and Fermi velocity", "method": {"name": "r²SCAN", "program": "The DFT code and BoltzTraP2 26.3.1", "known_error": "In our tests on 28 metals, its plasma frequencies missed the measured ones by 13% in the median and were mostly too high, most of all in the magnets Fe and FeSn, at 1.7 and 2.6 times the measured."}, "notes": ["BoltzTraP2 interpolated the bands from 1037 irreducible k-points. The sums over the Fermi surface are at 300 K, without spin–orbit coupling, averaged over magnetic domains. The plasma frequency is Drude's, unscreened. All electrons are taken to have one mean free path λ, which isn't calculated. Correlations that make electrons heavier are left out.", "These are the figures of the magnetic order that is given, and can change much with that order."], "caution": "The crystal's structure or ground state is in some doubt; see the notes after the results.", "values": {"plasma_frequency_eV": 1.94, "rms_fermi_velocity_1e5_m_per_s": 1.79, "resistivity_times_mean_free_path_1e-16_ohm_m2": 24.5, "lowest_plasma_frequency_eV": 1.92, "highest_plasma_frequency_eV": 1.98, "resistivity_times_mean_free_path_along_best_axis_1e-16_ohm_m2": 23.2, "resistivity_times_mean_free_path_along_worst_axis_1e-16_ohm_m2": 25.3}, "structure": {"cell": {"a": 9.611, "c": 3.394}, "sites": [["Nb", "2a", 0, 0, 0], ["V", "8h", 0.3057, 0.3703, 0], ["Ni", "8h", 0.1089, 0.588, 0], ["P", "8h", 0.0618, 0.2552, 0]], "relaxed_in": "r²SCAN", "starting_structure": "a calculated one, made by putting other elements into a structure from the Materials Project or the Crystallography Open Database and relaxing it with the learned potential PET-OMat"}, "ground_state": {"method": "r²SCAN", "program": "dft", "energy_above_hull_meV_per_atom": 48, "magnetic_order": "antiferromagnetic", "kind_of_order_is_decided_in_this_method": false}, "notes_on_the_results": {"notes": ["The plasma frequency is 1.92 eV in the ab plane and 1.98 along c, with a root mean square of 1.94. On their own k-mesh, these sums have 0.54 states per eV and atom at the Fermi level.", "The resistivity times λ is 25.3 × 10⁻¹⁶ Ω m² in the ab plane and 23.2 along c, with a harmonic mean of 24.5.", "The remaining notes are on the crystal's structure and ground state.", "The magnetic order is undecided, since the lowest states are too close to rank with confidence. Only some starts reach its moments, and DFT often gives such a metal moments that the real one lacks, so this one's may not be real."]}, "run_times": {"this_property": ["r²SCAN single point with band energies, 6 runs (13 atoms, 625 k-points, spin-polarised): from 43 s (bands at 182 k-points) to 96 s (bands at 320 k-points) on 16 vCPUs (AMD EPYC), summing to 7.8 min.", "BoltzTraP2, band interpolation and Boltzmann transport, 3 runs (13 atoms, 18 bands): from 8 s (182 irreducible k-points) to 12 s (1,037 irreducible k-points) on 4 vCPUs (AMD EPYC), summing to 28 s.", "Together these used 2.1 vCPU-hours."]}}